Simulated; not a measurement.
{"formula": "Ba3Pd4Ge4", "space_group": "Immm", "property": "plasma frequency and Fermi velocity", "method": {"name": "r²SCAN", "program": "The DFT code and BoltzTraP2 26.3.1", "known_error": "In our tests on 28 metals, its plasma frequencies missed the measured ones by 13% in the median and were mostly too high, most of all in the magnets Fe and FeSn, at 1.7 and 2.6 times the measured."}, "notes": ["BoltzTraP2 interpolated the bands from 2568 irreducible k-points. The sums over the Fermi surface are at 300 K, without spin–orbit coupling. The plasma frequency is Drude's, unscreened. All electrons are taken to have one mean free path λ, which isn't calculated. Correlations that make electrons heavier are left out."], "values": {"plasma_frequency_eV": 3.34, "rms_fermi_velocity_1e5_m_per_s": 4.52, "resistivity_times_mean_free_path_1e-16_ohm_m2": 21.0, "lowest_plasma_frequency_eV": 2.5, "highest_plasma_frequency_eV": 4.03, "resistivity_times_mean_free_path_along_best_axis_1e-16_ohm_m2": 14.8, "resistivity_times_mean_free_path_along_worst_axis_1e-16_ohm_m2": 39.3}, "structure": {"cell": {"a": 4.482, "b": 4.668, "c": 25.175}, "sites": [["Ba", "2a", 0, 0, 0], ["Ba", "4j", 0.5, 0, 0.1466], ["Pd", "4i", 0, 0, 0.2475], ["Pd", "4j", 0.5, 0, 0.3983], ["Ge", "4i", 0, 0, 0.4511], ["Ge", "4j", 0.5, 0, 0.2951]], "relaxed_in": "r²SCAN", "starting_structure": "a calculated one from the Open Quantum Materials Database"}, "ground_state": {"method": "r²SCAN", "program": "dft", "energy_above_hull_meV_per_atom": 51, "magnetic_order": "none"}, "notes_on_the_results": {"notes": ["The plasma frequency is 4.03 eV along a, 3.32 along b and 2.50 along c, with a root mean square of 3.34. On their own k-mesh, these sums have 0.50 states per eV and atom at the Fermi level.", "The resistivity times λ is 14.8 × 10⁻¹⁶ Ω m² along a, 20.2 along b and 39.3 along c, with a harmonic mean of 21.0."]}, "run_times": {"this_property": ["r²SCAN single point with band energies, 10 runs (11 atoms, 200 k-points): from 13 s (bands at 67 k-points) to 55 s (bands at 1,284 k-points) on 16 vCPUs (AMD EPYC), summing to 4.6 min.", "BoltzTraP2, band interpolation and Boltzmann transport, 5 runs (11 atoms, 8 bands): from 4 s (67 irreducible k-points) to 46 s (2,568 irreducible k-points) on 4 vCPUs (AMD EPYC), summing to 67 s.", "Together these used 78 vCPU-minutes."]}}